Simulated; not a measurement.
{"formula": "Ca2Ir3PtGe4", "space_group": "P-4m2", "property": "relaxed structure and formation energy", "method": {"name": "r²SCAN", "program": "our DFT code", "known_error": "On alloys and other crystals with few anions or none in our tests, it missed measured formation enthalpies by 0.05 eV per atom and volumes by 1.5% on average. Its competing phases and elements may have used any of our builds. Put on one zero, their energies agreed within 0.13 meV per atom in nine of ten, but about one magnetic run in fifty ended in another state."}, "notes": ["A learned potential took the relaxation's first steps, and DFT finished it. No distortion of lower symmetry was looked for, except any that an order of spins or orbitals brings, so the crystal may be unstable against one.", "The values with spin–orbit coupling rest on a further run, with no atom moved. All the others leave it out. In our tests on six compounds, our DFT code and VASP differed by 0.01 eV per atom on average in the coupling's effect on the formation energy.", "The hull is built from a list of measured and predicted phases of these elements, in the same method. Most of those were relaxed by a learned potential and then loosely by DFT, which in a few left the potential's cell as it was.", "In our tests the cohesive energies of 22 transition metals missed by 0.4 eV per atom on average, and a compound carries its elements' errors in proportion.", "The states at the Fermi level are averaged over about 0.1 eV.", "A label such as Ir1 counts that element's sites, in the structure's order.", "The formation energy is relative to fcc Ca, fcc Ir, fcc Pt and diamond Ge.", "Our list of phases has no other structure of this formula, so none was compared."], "values": {"formation_energy_eV_per_atom": -0.709, "energy_above_hull_meV_per_atom": 58, "cohesive_energy_eV_per_atom": 5.38, "band_gap_eV": 0.0, "states_at_fermi_level_per_eV_per_atom": 0.54, "unenhanced_sommerfeld_coefficient_mJ_per_K2_per_mol_of_atoms": 1.27, "density_g_per_cm3": 10.5, "volume_Å3_per_atom": 18.07, "magnetic_order": "none", "formation_energy_with_spin_orbit_eV_per_atom": -0.694, "band_gap_with_spin_orbit_eV": 0.0, "states_at_fermi_level_with_spin_orbit_per_eV_per_atom": 0.5, "dimensions_of_bonding": 3, "is_polar": false, "nearest_neighbours_Å": {"Ir–Ge": 2.44, "Pt–Ge": 2.52, "Ca–Ir": 3.19}, "neighbours": {"Ca": "6 Ir (4 at 3.19 and 2 at 3.36 Å), 8 Ge (4 at 3.19 and 4 at 3.30 Å) and 2 Pt at 3.36 Å", "Ir1": "4 Ge at 2.52 Å, 4 Pt at 2.95 Å and 4 Ca at 3.36 Å", "Ir2": "5 Ge (1 at 2.44 and 4 at 2.48 Å) and 4 Ca at 3.19 Å", "Pt": "4 Ge at 2.52 Å, 4 Ir at 2.95 Å and 4 Ca at 3.36 Å", "Ge1 and Ge2": "4 Ir at 2.48 Å, 4 Ge at 2.95 Å and 4 Ca at 3.30 Å [distorted cuboctahedron]", "Ge3": "3 Ir (1 at 2.44 and 2 at 2.52 Å), 2 Pt at 2.52 Å and 4 Ca at 3.19 Å"}, "shortest_distances_of_other_pairs_Å": {"Ir–Ir": 3.98}, "lowest_mixture_of_other_formulas": [{"formula": "CaIr2Ge2", "space_group": "I4/mmm", "share_of_atoms": 0.5, "formation_energy_eV_per_atom": -0.736, "structure_is_from": "the Materials Project"}, {"formula": "CaIrPtGe2", "space_group": "P4/nmm", "share_of_atoms": 0.5, "formation_energy_eV_per_atom": -0.799, "structure_is_by_analogy": true}], "energy_above_that_mixture_meV_per_atom": 58}, "structure": {"cell": {"a": 4.174, "c": 10.369}, "sites": [["Ca", "2g", 0, 0.5, 0.2534], ["Ir", "1a", 0, 0, 0], ["Ir", "2g", 0, 0.5, 0.6289], ["Pt", "1b", 0.5, 0.5, 0], ["Ge", "1c", 0.5, 0.5, 0.5], ["Ge", "1d", 0, 0, 0.5], ["Ge", "2g", 0, 0.5, 0.8645]], "relaxed_in": "r²SCAN", "before_relaxation": {"source": "a calculated one from the Alexandria database", "space_group": "P-4m2", "cell": {"a": 4.211, "c": 10.47}, "sites": [["Ca", "2g", 0, 0.5, 0.2526], ["Ir", "1a", 0, 0, 0], ["Ir", "2g", 0, 0.5, 0.6283], ["Pt", "1b", 0.5, 0.5, 0], ["Ge", "1c", 0.5, 0.5, 0.5], ["Ge", "1d", 0, 0, 0.5], ["Ge", "2g", 0, 0.5, 0.8642]]}}, "notes_on_the_results": {"notes": ["No lower state came from starting with parallel or opposed spins."]}, "run_times": {"relaxation_and_ground_state": ["The learned potential PET-MAD, first guess at the structure, which DFT may not use (10 atoms): 13 s on 4 vCPUs (AMD EPYC).", "Our DFT code, r²SCAN single point, 9 runs (10 atoms): from 17 s (216 k-points, light settings) to 42 s (486 k-points) on 4 vCPUs (AMD EPYC), summing to 4.5 min.", "Our DFT code, r²SCAN single point, 3 runs (20 atoms, spin-polarised, light settings): from 18 s (98 k-points) to 35 s (108 k-points) on 16 vCPUs (AMD EPYC), summing to 73 s.", "Our DFT code, r²SCAN relaxation (10 atoms, 200 k-points, 5 steps): 37 s on 4 vCPUs (AMD EPYC).", "Our DFT code, r²SCAN single point with band energies (10 atoms, 256 k-points, bands at 126 k-points): 13 s on 16 vCPUs (AMD EPYC).", "Our DFT code, r²SCAN single point with density of states (10 atoms, 147 k-points, 1,176-point k-mesh for the density of states): 54 s on 4 vCPUs (AMD EPYC).", "Our DFT code, r²SCAN+SOC single point with density of states (10 atoms, 147 k-points, 1,176-point k-mesh for the density of states): 40 s on 16 vCPUs (AMD EPYC).", "Together these used 58 vCPU-minutes."]}}